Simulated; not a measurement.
{"formula": "AgNO3", "space_group": "R3c", "property": "point defect", "of": {"defect": "O vacancy"}, "method": {"name": "HSE06 supercell at one k-point, with the atoms held where r²SCAN left them after a search in PBEsol, and corrected for its size", "program": "VASP 6.6.1, with our DFT code for the band gap and the permittivities, and pydefect 0.10.1 for the correction", "known_error": "Seven anion vacancies' levels were 0.5 eV from measured ones on average."}, "notes": ["Charges from +2 to 0 were calculated, in a supercell of 60 atoms whose images lie 9.6 Å apart. There, at one mean-value k-point, away from Γ, VASP relaxed four defect structures with PBEsol, and then, with r²SCAN, the best at each charge that the defect held. A relaxation stops, often at its first step in the second functional, once it is predicted to gain under 4 meV more in the first or 8 meV in the second, and that gain is counted. One that runs out of steps may have up to 50 meV left. The size correction (after Kumagai and Oba) uses a static permittivity of 7.4 to 7.5 by axis.", "VASP then ran HSE06 on one of the defect's structures and on the perfect cell, with the atoms held. Those are the states that were stable in r²SCAN or might become so, and the hybrid hasn't tested any other charge. The valence-band top is the perfect cell's highest level, moved by r²SCAN's step from its k-point to the true top, and the gap of 3.6 eV is HSE06's by our DFT code.", "The remaining notes are on the crystal's structure and ground state.", "r²SCAN puts Cu's and Ag's filled d levels too high, so such a compound's gap is typically 0.8 to 1.5 eV too narrow, and can close."], "caution": "Some of these results are doubtful; see the notes after them.", "structure": {"cell": {"a": 5.155, "c": 16.388}, "sites": [["Ag", "6a", 0, 0, 0], ["N", "6a", 0, 0, 0.2246], ["O", "18b", 0.1263, 0.3981, 0.3907]], "relaxed_in": "r²SCAN", "starting_structure": "a calculated one from the Materials Project"}, "values": {"host_band_gap_eV": 3.58, "stable_charges": [0], "further_charges_may_be_stable": true, "transition_levels": []}, "ground_state": {"method": "r²SCAN", "program": "our DFT code", "energy_above_hull_meV_per_atom": 0, "magnetic_order": "none"}, "notes_on_the_results": {"notes": ["The defect is neutral at every Fermi level, with no level found in the gap. No positive state was found to be stable in the gap. No negative state was found to be stable in the gap.", "Counting from the valence-band top, the study from r²SCAN's energies, in the same gap, has no level in the gap.", "At a charge of 0, its nearest N (at first 1.26 Å away) moves about 0.2 Å inwards.", "At a charge of 0, HSE06 leaves a force of 0.9 eV/Å, net of any in the perfect cell, on an atom, so that state might gain up to some tenths of an eV by relaxing.", "No run was made at a negative charge, since the search stops where PBEsol shows no level of the defect's own for more electrons, so such a state isn't ruled out.", "HSE06 often makes so wide a gap too narrow, by a few tenths of an eV or, in the widest, by over 2 eV, so levels may lie further from one edge or both than is given, and one just inside the true gap may be missed.", "Another form of this crystal is 4 meV per atom lower, so this one may be unstable to a distortion that this supercell can't hold."]}, "run_times": {"this_property": ["Our DFT code, r²SCAN single point (10 atoms, 108 k-points): 4 s on 4 vCPUs (AMD EPYC).", "Our DFT code, HSE06 single point with band energies (10 atoms, 108 k-points, bands at 1 k-point): 16 s on 16 vCPUs (AMD EPYC).", "Our DFT code, r²SCAN single point with band energies (10 atoms, 196 k-points, bands at 4 k-points): 11 s on 4 vCPUs (Intel Xeon).", "Our DFT code, r²SCAN DFPT Γ-point phonons, permittivity and Born charges with their ground state (10 atoms, 128 k-points, further k-points of its own for the field's response): 27 s on 4 vCPUs (AMD EPYC 9R45).", "pydefect, finite-size charge corrections, 3 runs: 2 s each on 4 vCPUs (Intel Xeon), summing to 6 s.", "Its runs, timed or not, include those on the perfect crystal, and the semilocal search for the defect's structures."]}}